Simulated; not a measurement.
{"formula": "LaPdBi", "space_group": "F-43m", "property": "the elastic constants, and the bulk, shear and Young's moduli", "method": {"name": "small strains, starting from the crystal as relaxed in revPBE+D3", "program": "our DFT code", "run_in": "revPBE+D3", "as_run": ["Our DFT code strained the relaxed crystal, in revPBE+D3."], "in_general": "The cell is strained slightly along each independent direction, its atoms are relaxed, and the elastic constants are read from the stresses, in the ground state's own method and magnetic order. The moduli are Hill's means for a dense polycrystal at 0 K. They say how a perfect crystal gives at first, and nothing of when it yields or breaks. Our DFT code, VASP or ABINIT gives the forces and stresses, and our own scripts fit the constants to them. Outside our DFT code they also relax the atoms, and they correct VASP's stress for its cutoff."}, "notes": ["Our DFT code strained the relaxed crystal, in revPBE+D3."], "structure": {"cell": {"a": 6.827}, "sites": [["La", "4a", 0, 0, 0], ["Pd", "4c", 0.25, 0.25, 0.25], ["Bi", "4b", 0.5, 0.5, 0.5]], "relaxed_in": "revPBE+D3", "starting_structure": "a calculated one from the Materials Project"}, "values": {"bulk_modulus_in_GPa": 80, "shear_modulus_in_GPa": 37, "Young's_modulus_in_GPa": 96}, "notes_on_the_results": {"notes": ["Elastic constants in GPa (atoms relaxed under strains of about 1%): C₁₁ = 142, C₁₂ = 48.5, C₄₄ = 31.4.", "A polycrystal, by Hill's mean: bulk modulus 79.7 GPa, shear modulus 36.8 GPa, Young's modulus 95.8 GPa, Poisson's ratio 0.30."]}, "run_times": {"this_calculation": ["Our DFT code, revPBE+D3 relaxation in a fixed cell for the elastic constants, 2 runs (3 atoms, 15×15×15 k-mesh, 4 steps): 17 to 18 s each on 16 vCPUs (AMD EPYC)."]}}